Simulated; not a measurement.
{"film": "amorphous In–Ga–Zn oxide (In:Ga:Zn = 1:2:1)", "defect": "one added F", "series": "Added F atoms in amorphous In–Ga–Zn oxide (In:Ga:Zn = 1:2:1), from site to site", "method": "Plane-wave PAW DFT in our DFT code, at the one k-point (¼, ¼, ¼) and at the film's own fixed lattice. r²SCAN found the structures, with the middle of a smooth cutoff at 330 eV in the searches and then at 540 eV. HSE06, DD-PBE0 and HISS are single points at those structures, at 510 eV. DD-PBE0 has 1/ε∞ = 0.287 of exact exchange, by the film's calculated ε∞, and HISS is a double range-separated hybrid. An even number of electrons was relaxed without spin, and then tested for a lower magnetic state in r²SCAN, but not in the hybrids. \"HSE06, relaxed\" is no single point, but has each structure converged again in HSE06. At each charge DFT relaxed starting structures about the site. Where a first round of those gave a form of the wanted sort, with an even number of electrons, a learned potential proposed more. The lowest form of that sort was taken, which needn't be the lowest in the cell. Where hops were searched, it then settled, step by step, into any lower minimum that it reaches with its charge kept, either over less than 0.2 eV or, if that minimum is no hop away, by a way no higher than its lowest hop. The film wasn't annealed about it. Only the ion F⁻ was searched, between the film's atoms or in the place of an O that it pushes out. The first starts lay within about 3.5 Å of the chosen O, and were followed wherever they relaxed to. A formation energy has the Fermi level at the same method's conduction edge, counts F from ½F₂ at rest, and has Kumagai and Oba's correction for a charge's images. The edges are from a 2×2×2 mesh through Γ. Electrons that spread over more than a quarter of the atoms are the band's, and give no value. Atoms' charges and spins, lengths and harmonic wavenumbers are r²SCAN's, the last with all but the defect's own atoms held. A free energy adds the ideal gases, those atoms' modes and an O₂'s spin states, less the chosen O's three modes for each O of the film that those atoms include or replace, and no other change in the film's vibrations or edges. To see whether the glass itself had relaxed, each of r²SCAN's forms was undone and relaxed, which can miss a gain. A form one hop away wasn't, and may include one. It's the end of a hop that was recorded, and others may end lower. In, Ga and Zn count as bonded to O, F or N within 2.65, 2.35 and 2.5 Å, and to Cl within 0.35 more. Two anions are bonded within 2.1 Å, or 2.3 with Cl. A metal's count of O leaves out an added O₂. Its bond to O is broken or made if it passes that length by 0.15 Å on both sides. Coordinates are in Å from the middle of the defect's anions, or from the O that has most of a lone hole, as are a form's distances to the chosen site and to other forms. The film's change leaves out any atom that is added or taken out, with its bonds.", "film's_making": "The film is modelled by 8 cubic, periodic and stoichiometric cells of 171 atoms, with no surface and no hydrogen of their own. A learned potential cooled each from a melt, at 10 K/ps from 1,900 to 700 K, at no pressure. r²SCAN relaxed the cells to zero pressure, though a cube keeps a shear stress of about 1 GPa, and aged them: it put a vacancy (neutral, and +2) or a proton at each O, or a hydride beside each metal atom, relaxed, undid that and relaxed again, and kept any form that was over 0.04 eV lower with no O–O or metal–metal bond. A wider search can still find lower ones. A sputtered or ALD film isn't made so, and its structure may differ.", "known_errors": "At 30 sites of ten such defects in three compositions, r²SCAN's search was repeated with up to twice the starts and other random shakes. Of their 55 forms, 51 kept their energy within 0.05 eV. The other four differed by 0.3 to 0.5 eV (20 to 35% of r²SCAN's mean gap), two each way, so a search can miss a lower form. In cells four times as large, relaxed again in r²SCAN at the lower cutoff and with no new search, 55 formation energies moved by 0.13 eV, and 39 levels by 0.12 (root mean squares; both about 9% of that gap). Those of charged added O, of two holes and of two trapped electrons moved by up to 0.5. At the same structures, 16 r²SCAN levels differed in VASP by 0.04 eV, and 47 formation energies by 0.08 (root mean squares; 3 and 6% of that gap).", "lab_check": "No energy or level of this defect in an amorphous film was compared with a measurement, so those and their trends with composition are unchecked. In crystals, the enthalpies of making ZnF₂ and GaF₃ from their metals' oxides and F₂, with O₂ given off, were compared with measured ones, at 298 K and with r²SCAN's harmonic modes. HSE06's were 2.5% off (0.05 eV for each F; a root mean square), within our bar of 0.2 eV, r²SCAN's and DD-PBE0's 3%, and HISS's 6%. HSE06's gap of amorphous InGaZnO₄ is 21% under measured ones, and DD-PBE0's and HISS's are 8 to 9% over.", "cell": {"atoms": "In18 Ga36 Zn18 O99", "side_Å": 12.81, "film's_density_g/cm³": 5.66}, "site": "cell 7, site 159, an O that was chosen at random, apart from its cell's others", "cell's_gap_eV": {"r²SCAN": 1.63, "HSE06": 2.77, "DD-PBE0": 3.84, "HISS": 3.74, "HSE06, relaxed": 2.82}, "calculated_static_permittivity_in_the_correction": 12.2, "charges": [{"charge": "−1", "starting_structures": "54", "it_is": "a fluoride ion", "its_anions": [{"atom": "F", "its_metals_(and_how_many_O_each_has)": "Ga at 1.90 Å (4 O), Ga at 2.10 Å (5 O)", "Bader_charge_e": -0.79}], "from_the_chosen_site_Å": 5.62, "film's_change": {"furthest_move": "O by 0.78 Å", "move_over_0.5_Å": "6 O, 1 Zn and 2 Ga", "bonds_broken": "1 In–O, 4 Ga–O and 1 Zn–O", "bonds_made": "4 Ga–O and 1 Zn–O"}, "atoms_within_3.5_Å_xyz": "F 0.00 0.00 0.00; Ga 0.24 1.56 1.06; Ga 0.78 -1.93 -0.29; O -0.59 0.18 2.51; O -0.31 2.60 -0.51; O 2.08 1.48 0.87; O -0.54 -2.53 0.84; O -0.74 -1.86 -1.88; O 2.07 -1.17 -1.46; Zn -2.41 0.34 1.71; Zn 2.99 -0.20 0.76; Ga -1.27 -0.35 -2.86; O 0.33 0.57 -3.08; Zn -0.23 -1.90 2.58; O 2.29 -2.09 0.94; O -3.00 -1.12 0.62; O -2.44 0.86 -2.06; Ga -1.75 2.49 -1.60", "its_own_atoms'_wavenumbers_cm⁻¹": [429, 254, 191], "formation_energy_eV": {"r²SCAN": -3.41, "HSE06": -3.38, "DD-PBE0": -3.87, "HISS": -3.91, "HSE06, relaxed": -3.42}, "of_which_the_images'_correction_in_r²SCAN_eV": 0.09, "to_add_for_a_free_energy_eV": {"against": "1 bar of F₂"}}], "notes": ["At charge −1, the film doesn't go back once the defect is undone, but in r²SCAN stays 0.17 eV over where it began."], "note_on_the_runs": "A run of rough relaxations has up to four, with the time of all and the steps of the longest.", "run_times": ["rough r²SCAN relaxations of a search, in our DFT code, 17 runs (171 to 172 atoms): 59 to 2,586 s each on 4 vCPUs (AMD EPYC, Intel Xeon).", "relaxations with a learned potential, and not DFT (172 atoms): 8 s on one shared H100.", "r²SCAN relaxation and single point, in our DFT code, 2 runs (171 to 172 atoms): 201 to 673 s each on 8 vCPUs (AMD EPYC, Intel Xeon).", "single points in HSE06, DD-PBE0, HISS, with the search for lower states, in our DFT code (172 atoms): 50 s on one H100.", "HSE06 relaxation and single point, in our DFT code (172 atoms): 24 s on one H100.", "r²SCAN force constants by finite differences, in our DFT code, 2 runs (171 to 172 atoms): 185 to 186 s each on 8 vCPUs (AMD EPYC).", "the molecule F₂ in each method, with its modes, in our DFT code (2 atoms): 127 s on 8 vCPUs (AMD EPYC).", "rough r²SCAN relaxations of a search, in our DFT code (171 atoms): 40 s on 8 vCPUs (AMD EPYC).", "r²SCAN relaxation and single point, in our DFT code (171 atoms): 12 s on one H200.", "single points in HSE06, DD-PBE0, HISS, with the search for lower states, in our DFT code (171 atoms): 53 s on one H200.", "HSE06 relaxation and single point, in our DFT code (171 atoms): 22 s on one H200.", "single points in r²SCAN, HSE06, DD-PBE0, HISS, with the search for lower states, in our DFT code (171 atoms): 122 s on one H200.", "single points in HSE06, with the search for lower states, in our DFT code (171 atoms): 40 s on one H200."]}